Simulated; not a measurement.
{"formula": "V2RhGa", "space_group": "I4/mmm", "property": "electric field gradients and quadrupole couplings", "method": {"name": "r²SCAN", "program": "dft", "known_error": "In our tests on 74 crystals, none a known magnet or with a U, 83 quadrupole couplings lay typically 10% from the measured ones, but small ones can be far off, and in four salts with nearly degenerate d orbitals Fe's Mössbauer splittings were mostly 1.6 to 3 times too large."}, "notes": ["The gradients are for atoms at rest. Vzz is the tensor's principal value of largest size. A coupling is the size of eQVzz/h, for the isotope's tabulated quadrupole moment Q (Stone, IAEA, INDC(NDS)-0833, 2021). A site's number counts its element's sites in the structure's order.", "The gradients are those of the magnetic state, whose order, uneven filling of the orbitals or slight distortion can give a site a gradient or an asymmetry that the structure's symmetry forbids. Where it makes a site's atoms differ, the largest is given. An NQR line leaves out the hyperfine field of that order, which would split it.", "The remaining notes are on the crystal's structure and ground state.", "r²SCAN can give a metal moments that are too large, or that the real one lacks, and can choose the wrong order."], "caution": "Some of these results are doubtful; see the notes after them.", "values": {"sites": {"V1": {"Vzz_1e21_V_per_m2": -6.6, "asymmetry": 0.36, "isotope": "51V", "quadrupole_coupling_size_MHz": 8.3, "highest_NQR_line_MHz": 1.76}, "V2": {"Vzz_1e21_V_per_m2": -1.93, "asymmetry": 0.0, "isotope": "51V", "quadrupole_coupling_size_MHz": 2.43, "highest_NQR_line_MHz": 0.521}, "Rh": {"Vzz_1e21_V_per_m2": 2.47, "asymmetry": 0.0}, "Ga": {"Vzz_1e21_V_per_m2": 1.35, "asymmetry": 0.0, "Vzz_axis": "along c", "isotope": "69Ga", "quadrupole_coupling_size_MHz": 5.6, "highest_NQR_line_MHz": 2.8}}}, "structure": {"cell": {"a": 4.14, "c": 12.553}, "sites": [["V", "4c", 0, 0.5, 0], ["V", "4e", 0, 0, 0.1194], ["Rh", "4d", 0, 0.5, 0.25], ["Ga", "4e", 0, 0, 0.3702]], "relaxed_in": "r²SCAN", "starting_structure": "a calculated one from the Alexandria database"}, "ground_state": {"method": "r²SCAN", "program": "dft", "energy_above_hull_meV_per_atom": 8, "magnetic_order": "antiferromagnetic"}, "notes_on_the_results": {"notes": ["By Löwdin's projections, Ga's p orbital along the axis of Vzz holds 0.85 electrons, and the two across it 0.92 each on average. These counts move charge from anions to cations, so they compare only between sites with like neighbours, and to about 0.03 electron. In our tests an imbalance of under 0.2 electron followed the gradient poorly.", "At V1, V2 and Rh, a coarser mesh of k-points may change the gradient by up to a quarter, or by 0.04 × 10²¹ V/m² where it is small."]}, "run_times": {"this_property": ["r²SCAN single point with electric field gradients, 2 runs (8 atoms, spin-polarised): 59 s (1,728 k-points) and 2.1 min (4,000 k-points) on 16 vCPUs (AMD EPYC).", "r²SCAN single point (8 atoms, 800 k-points, spin-polarised): 37 s on 16 vCPUs (AMD EPYC).", "Together these used 59 vCPU-minutes."]}}